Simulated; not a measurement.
{"formula": "PbNb2F11", "space_group": "Ibam", "property": "magnetic ground state among collinear orders", "method": {"name": "r²SCAN", "program": "dft", "known_error": "On oxides and halides that come out as metals without a U in our tests, it told rightly whether a magnet has a net moment or is an antiferromagnet in 25 of 44, and gave moments to 32 of 38 that have no magnetic order. Its competing phases and elements may have used any of our builds. Put on one zero, their energies agreed within 0.13 meV per atom in nine of ten, but about one magnetic run in fifty ended in another state."}, "notes": ["The moments are spins alone, and a site's is that within a sphere whose radius is about 0.4 of its atom's shortest bond.", "The values with spin–orbit coupling rest on a further run, with no atom moved and the spins started along c. All the others leave it out.", "The polarisation is averaged over about 0.1 eV.", "Without a U, r²SCAN can turn an insulating oxide or halide with moments into a metal.", "r²SCAN can give a metal moments that are too large, or that the real one lacks, and can choose the wrong order."], "caution": "Some of these results are doubtful; see the notes after them.", "values": {"magnetic_order": "ferromagnetic", "kind_of_order_is_decided_in_this_method": false, "net_moment_μB_per_formula_unit": 1.0, "magnetisation_T": 0.053, "site_moments_μB": {"Nb": 0.24}, "spin_polarisation_at_fermi_level_percent": 100, "whole_band_gap_of_the_insulating_spin_eV": 4.61, "with_spin_orbit": {"sizes_of_spin_moments_μB": {"Nb": 0.24}, "net_spin_moment_μB_per_formula_unit": 0.99}, "without_it_on_the_same_k_points": {"sizes_of_spin_moments_μB": {"Nb": 0.24}, "net_spin_moment_μB_per_formula_unit": 1.0}, "list_of_orders": [{"order": "parallel spins", "energy_meV_per_magnetic_atom": 0}, {"order": "spins opposed in none of the Nb–Nb pairs at 4.10 Å, none at 4.13 Å and all at 6.04 Å", "energy_meV_per_magnetic_atom": 0.3}, {"order": "spins opposed in all of the Nb–Nb pairs at 4.10 Å, none at 4.13 Å and all at 6.04 Å", "energy_meV_per_magnetic_atom": 6.8}, {"order": "spins opposed in all of the Nb–Nb pairs at 4.10 Å, none at 4.13 Å and none at 6.04 Å", "energy_meV_per_magnetic_atom": 7.5}, {"order": "spins opposed in all of the Nb–Nb pairs at 4.10 Å, all at 4.13 Å and none at 6.04 Å", "energy_meV_per_magnetic_atom": 64}]}, "structure": {"cell": {"a": 7.693, "b": 10.041, "c": 11.391}, "sites": [["Pb", "4a", 0, 0, 0.25], ["Nb", "8j", 0.1308, 0.3206, 0], ["F", "4d", 0.5, 0, 0], ["F", "8j", 0.1347, 0.7175, 0], ["F", "16k", 0.0984, 0.1944, 0.1271], ["F", "16k", 0.2456, 0.0757, 0.3824]], "relaxed_in": "r²SCAN", "starting_structure": "a calculated one from the Alexandria database"}, "ground_state": {"method": "r²SCAN", "program": "dft", "energy_above_hull_meV_per_atom": 35}, "notes_on_the_results": {"notes": ["By their coarse meshes of k-points, the list's energies can be several meV off.", "The magnetic order is undecided, since the lowest states are too close to rank with confidence. One of them has opposed spins and no net moment, and the values are for another. The pairs that F bridges at over 140° are Nb–F–Nb at 4.10 Å (161°) and 4.13 Å (180°).", "This is the lowest state found from ten collinear starts. The list's distances and energies, per Nb, are from rougher runs with fewer k-points, on the structure relaxed from parallel spins. With the full k-points, and relaxed only where that promised a gain, the best other state lies 0.3 meV per Nb higher. The list leaves out further states, from +24 up.", "It is a half-metal, with its gap in the minority spin."]}}